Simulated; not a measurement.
{"formula": "Au3AlBi2", "space_group": "Pm", "property": "Mössbauer parameters", "of": {"nucleus": "197Au"}, "method": {"name": "r²SCAN", "program": "dft", "known_error": "Those of linear gold(I) were 11 to 38% too small, and those of square-planar gold(III) up to 1.9 mm/s off, most of all where the measured one is near zero."}, "notes": ["Spin–orbit coupling is left out, which can move the gradients at and beside Au and Bi. In our tests it moved some heavy elements' by next to nothing, and Bi's in Bi₂Se₃ by over half.", "The line was fitted to shifts from −1.47 to +2.45 mm/s, so one outside that range may be further off."], "values": {"sites": {"Au1": {"isomer_shift_mm_per_s": null, "quadrupole_splitting_mm_per_s": -1.29, "Vzz_1e21_V_per_m2": -12.1, "asymmetry": 0.1, "Vzz_axis": "towards a neighbouring Au"}, "Au2": {"isomer_shift_mm_per_s": null, "quadrupole_splitting_mm_per_s": -1.2, "Vzz_1e21_V_per_m2": -10.8, "asymmetry": 0.55, "Vzz_axis": "towards a neighbouring Au"}, "Au3": {"isomer_shift_mm_per_s": null, "quadrupole_splitting_mm_per_s": -1.15, "Vzz_1e21_V_per_m2": -10.2, "asymmetry": 0.63, "Vzz_axis": "at 49° to its shortest bond (to Al)"}}}, "structure": {"cell": {"a": 4.241, "b": 3.974, "c": 7.862, "beta": 92.34}, "sites": [["Au", "1a", 0, 0, 0], ["Au", "1a", 0.4507, 0, 0.7476], ["Au", "1b", 0.6673, 0.5, 0.5238], ["Al", "1b", 0.0506, 0.5, 0.7789], ["Bi", "1a", 0.1099, 0, 0.3947], ["Bi", "1b", 0.5507, 0.5, 0.1366]], "relaxed_in": "r²SCAN", "starting_structure": "a calculated one from the Alexandria database"}, "ground_state": {"method": "r²SCAN", "program": "dft", "energy_above_hull_meV_per_atom": 86, "magnetic_order": "none"}, "notes_on_the_results": {"notes": ["The parameters are for atoms at rest. Velocities are for the γ ray of 77.3 keV. The splitting has the sign of eQVzz, for the ground level's tabulated quadrupole moment Q of +547 mb (Stone, IAEA, INDC(NDS)-0833, 2021). A site's number counts its element's sites in the structure's order.", "At Au1 the isomer shift comes out as +3.16 mm/s.", "At Au2 the isomer shift comes out as +2.42 mm/s.", "At Au3 the isomer shift comes out as +3.31 mm/s.", "By Löwdin's projections in the DFT code, Au1's d orbitals hold 9.64 electrons, and dxy + dx²−y² − (dxz + dyz)/2 − dz² is +0.03, with z along the axis of Vzz; Au2's d orbitals hold 9.68 electrons, and dxy + dx²−y² − (dxz + dyz)/2 − dz² is −0.01, with z along the axis of Vzz; Au3's d orbitals hold 9.64 electrons, and dxy + dx²−y² − (dxz + dyz)/2 − dz² is +0.03, with z along the axis of Vzz. These counts move charge from anions to cations, so they compare only between sites with like neighbours, and to about 0.03 electron. A positive imbalance makes Vzz more positive, but uneven p orbitals, which aren't counted, often outweigh it.", "The isomer shift is against a source in Pt, from the density at the nucleus by a straight line that is fitted to the measured shifts of 12 sites. It misses those by nearly a fifth of their range, so the shift isn't given as a value.", "The remaining notes are on the crystal's structure and ground state.", "The crystal's relaxation began in space group P1 with 6 atoms in the primitive cell, and ended within 0.03 Å of the higher symmetry of space group Pm."]}, "run_times": {"this_property": ["r²SCAN single point with electric field gradients (6 atoms, 3,120 k-points): 1.9 min on 16 vCPUs (Intel Xeon).", "r²SCAN single point with electric field gradients on a coarser k-mesh as a check (6 atoms, 1,408 k-points): 69 s on 4 vCPUs (Intel Xeon).", "r²SCAN single point (6 atoms, 700 k-points): 54 s on 4 vCPUs (AMD EPYC).", "Together these used 38 vCPU-minutes."]}}